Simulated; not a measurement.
{"formula": "La2ScIr4Ge3", "space_group": "P-4m2", "property": "relaxed structure and formation energy", "method": {"name": "r²SCAN", "program": "our DFT code", "known_error": "On alloys and other crystals with few anions or none in our tests, it missed measured formation enthalpies by 0.05 eV per atom and volumes by 1.5% on average. Its competing phases and elements may have used any of our builds. Put on one zero, their energies agreed within 0.13 meV per atom in nine of ten, but about one magnetic run in fifty ended in another state."}, "notes": ["A learned potential took the relaxation's first steps, and DFT finished it. No distortion of lower symmetry was looked for, except any that an order of spins or orbitals brings, so the crystal may be unstable against one.", "The values with spin–orbit coupling rest on a further run, with no atom moved. All the others leave it out. In our tests on six compounds, our DFT code and VASP differed by 0.01 eV per atom on average in the coupling's effect on the formation energy.", "The hull is built from a list of measured and predicted phases of these elements, in the same method. Most of those were relaxed by a learned potential and then loosely by DFT, which in a few left the potential's cell as it was.", "In our tests the cohesive energies of 22 transition metals missed by 0.4 eV per atom on average, and a compound carries its elements' errors in proportion.", "The states at the Fermi level are averaged over about 0.1 eV.", "A label such as Ir1 counts that element's sites, in the structure's order.", "The formation energy is relative to double hcp La, hcp Sc (ferromagnetic in r²SCAN, unlike the real metal; the moments lower that metal by about 40 meV per Sc atom), fcc Ir and diamond Ge.", "Our list of phases has no other structure of this formula, so none was compared."], "structure": {"cell": {"a": 4.191, "c": 10.948}, "sites": [["La", "2g", 0, 0.5, 0.259], ["Sc", "1a", 0, 0, 0], ["Ir", "1c", 0.5, 0.5, 0.5], ["Ir", "1d", 0, 0, 0.5], ["Ir", "2g", 0, 0.5, 0.8513], ["Ge", "1b", 0.5, 0.5, 0], ["Ge", "2g", 0, 0.5, 0.6227]], "relaxed_in": "r²SCAN", "before_relaxation": {"source": "a calculated one from the Alexandria database", "space_group": "P-4m2", "cell": {"a": 4.207, "c": 11.052}, "sites": [["La", "2g", 0, 0.5, 0.2599], ["Sc", "1a", 0, 0, 0], ["Ir", "1c", 0.5, 0.5, 0.5], ["Ir", "1d", 0, 0, 0.5], ["Ir", "2g", 0, 0.5, 0.8511], ["Ge", "1b", 0.5, 0.5, 0], ["Ge", "2g", 0, 0.5, 0.6236]]}}, "values": {"formation_energy_eV_per_atom": -0.931, "energy_above_hull_meV_per_atom": 18, "cohesive_energy_eV_per_atom": 6.13, "band_gap_eV": 0.0, "states_at_fermi_level_per_eV_per_atom": 0.5, "unenhanced_sommerfeld_coefficient_mJ_per_K2_per_mol_of_atoms": 1.18, "density_g_per_cm3": 11.31, "volume_Å3_per_atom": 19.23, "magnetic_order": "none", "formation_energy_with_spin_orbit_eV_per_atom": -0.918, "band_gap_with_spin_orbit_eV": 0.0, "states_at_fermi_level_with_spin_orbit_per_eV_per_atom": 0.53, "dimensions_of_bonding": 3, "is_polar": false, "nearest_neighbours_Å": {"Ir–Ge": 2.49, "Sc–Ir": 2.65, "La–Ir": 3.2}, "neighbours": {"La": "8 Ir (4 at 3.20 and 4 at 3.37 Å), 6 Ge (4 at 3.23 and 2 at 3.53 Å) and 2 Sc at 3.53 Å [1 more Ge at 3.98 Å]", "Sc": "4 Ir at 2.65 Å, 4 Ge at 2.96 Å and 4 La at 3.53 Å [distorted cuboctahedron]", "Ir1 and Ir2": "4 Ge at 2.49 Å, 4 Ir at 2.96 Å and 4 La at 3.37 Å", "Ir3": "3 Ge (1 at 2.50 and 2 at 2.65 Å), 2 Sc at 2.65 Å and 4 La at 3.20 Å", "Ge1": "4 Ir at 2.65 Å, 4 Sc at 2.96 Å and 4 La at 3.53 Å [distorted cuboctahedron]", "Ge2": "5 Ir (4 at 2.49 and 1 at 2.50 Å) and 4 La at 3.23 Å"}, "shortest_distances_of_other_pairs_Å": {"Ge–Ge": 4.0}, "lowest_mixture_of_other_formulas": [{"formula": "La3Ir4Ge4", "space_group": "Immm", "share_of_atoms": 0.55, "formation_energy_eV_per_atom": -0.922, "structure_is_by_analogy": true}, {"formula": "LaIr2Ge2", "space_group": "P4/nmm", "share_of_atoms": 0.25, "formation_energy_eV_per_atom": -0.869, "structure_is_from": "the Materials Project"}, {"formula": "ScIr", "space_group": "Pm-3m", "share_of_atoms": 0.2, "formation_energy_eV_per_atom": -1.122, "structure_is_from": "the Materials Project"}], "energy_above_that_mixture_meV_per_atom": 18}, "notes_on_the_results": {"notes": ["No lower state came from starting with parallel spins."]}, "run_times": {"relaxation_and_ground_state": ["The learned potential PET-MAD, first guess at the structure, which DFT may not use (10 atoms): 12 s on 4 vCPUs (AMD EPYC).", "Our DFT code, r²SCAN single point, 5 runs (10 atoms): from 14 s (196 k-points, light settings) to 31 s (432 k-points) on 4 vCPUs, summing to 1.8 min.", "Our DFT code, r²SCAN relaxation (10 atoms, 196 k-points, 5 steps): 32 s on 4 vCPUs (AMD EPYC).", "Our DFT code, r²SCAN relaxation (10 atoms, 432 k-points, 4 steps): 14 s on 16 vCPUs (AMD EPYC).", "Our DFT code, r²SCAN single point with band energies (10 atoms, 256 k-points, bands at 115 k-points): 13 s on 16 vCPUs (AMD EPYC).", "Our DFT code, r²SCAN single point with density of states (10 atoms, 147 k-points, 1,176-point k-mesh for the density of states): 12 s on 16 vCPUs (AMD EPYC).", "Our DFT code, r²SCAN+SOC single point with density of states (10 atoms, 147 k-points, 1,176-point k-mesh for the density of states): 41 s on 16 vCPUs (AMD EPYC).", "Together these used 32 vCPU-minutes."]}}